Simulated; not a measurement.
{"material": "amorphous SiO₂/largely crystalline HfO₂ with an oxide layer of 50% Be and 50% Sn", "family": "dipole layers between amorphous silica and largely crystalline hafnia", "design": {"dopant": "Sn", "codopant": "Be", "share": 50}, "added_cations_1e14_per_cm2": {"Be": 3.63, "Sn": 3.63}, "method": "Learned potentials made this structure. NEP89 quenched the two films, and PET-MAD relaxed them, and then, with every mass set to 25 u, melted the middle of the stack at 5000 K, held it at 3200 K for 4.5 ps, cooled it to 1400 K in 9 ps and then to 100 K, and relaxed it. r²SCAN at 500 eV (PAW, Γ point, dipole correction) then relaxed it for up to 12 steps, towards 0.12 eV/Å. Atoms tagged 0 stayed where the potentials put them, and those tagged 2 moved as one body. The undoped stacks' and crystalline oxides' values were calculated beforehand in the DFT code, with the same PAW files. A threshold shift is the vacuum step of a blank, which is the same stack with a layer of HfO₂, less this stack's.", "check_against_measurements": "This method missed its check: for six elements, differences between mean shifts were 0.32 V off, where 0.25 was allowed and predicting no change gives 0.44. That supports a large change's direction, and not its size. The other quantities are unchecked. No measured shift was compared for Be. No measured shift was compared for Sn.", "limits": "There is no silicon channel, gate metal or fixed charge, and the layer was put at the interface by hand. The potentials have no explicit long-range electrostatics. PET-MAD's energies favour large dipoles more than r²SCAN's do, so it probably exaggerates differences between layers. The slab's free faces can set its gap. The melt's height is fixed by an assumed volume for each oxide, which the added thickness mostly repeats.", "note": "This is one small glass. Its step scatters from glass to glass by 0.6 to 1.2 V, depending on the layer, so only the mean of many is a prediction. A state's shares are as the DFT code divides it among the atoms, and another division would give other shares.", "zero_of_the_shifts": "The blank only adds HfO₂ to HfO₂, which should shift nothing, yet its vacuum step lies 0.26 ± 0.05 V from that of the stack with no layer, for an unknown cause. So the zero of these shifts is unsure by about that much, and those from the blank were mostly more negative than the measured ones.", "threshold_shift_of_all_cells_V": {"mean": -0.002, "standard_error": 0.074, "cells": 120, "mean_from_the_stack_with_no_layer": 0.257}, "r2SCAN": {"vacuum_step_hafnia_less_silica_eV": -1.788, "slab_gap_eV": 2.826, "highest_filled_state_shares": {"O": 0.93, "Si": 0.01, "Hf": 0.0, "Be": 0.06, "Sn": 0.0}, "lowest_empty_state_shares": {"O": 0.56, "Si": 0.05, "Hf": 0.02, "Be": 0.02, "Sn": 0.35}, "threshold_shift_V": -0.215, "largest_force_left_eV_per_angstrom": 0.107, "dopants": {"Be": {"effective_coordination_number": 3.13, "oxygen_bond_angstrom": 1.585, "share_of_its_oxygens_on_Si": 0.5, "share_of_its_oxygens_on_Hf": 0.5}, "Sn": {"effective_coordination_number": 4.82, "oxygen_bond_angstrom": 2.019, "share_of_its_oxygens_on_Si": 0.62, "share_of_its_oxygens_on_Hf": 0.31}}, "Si_O_Si_bridges": 40, "oxygens_on_one_Si": 17, "O_O_bonds": 0}, "structure_from_the_learned_potentials": {"cell_angstrom": [10.5, 10.5, 29.0], "elements": "O O Si O Si Si Si O O O O Si O O O O O O O Si O Si O Si O Si Si O O Si O Si O O O O O Si O O Si O Si Si O O Si O O O O Si Si O O O Si O Si O O O O O O O O Si O Si Si O Hf O O Hf O Hf O O Hf O Hf O O O O O Hf Hf O O Hf O O O O Hf O O Hf O O O O O O O Hf Hf O O O O Hf O Hf O Hf Hf O O Hf Hf Hf O O Hf O O Hf O Hf O O O O Hf O Hf O O O O Be O O O O O Sn O O O O Sn O Sn O Be Be O Sn Be", "tags": "01110001101101101001010101101101101111000100010111111011000110001001110122111111122221211221121121211211112212212122222112221121222221112211212111111111111111111111", "positions_angstrom": [[1.367, 3.552, 9.158], [0.675, 5.032, 11.354], [7.065, 4.577, 9.587], [5.494, 2.623, 12.632], [2.68, 0.043, 7.363], [1.785, 3.06, 7.662], [7.221, 2.867, 6.047], [7.03, 0.474, 13.887], [8.882, 9.021, 11.078], [1.906, 1.447, 7.595], [6.239, 9.624, 11.409], [2.461, 6.24, 14.949], [5.672, 4.278, 8.75], [9.196, 5.261, 15.834], [1.585, 6.189, 13.574], [3.459, 10.0, 8.709], [4.366, 0.964, 14.153], [0.466, 3.497, 6.737], [2.461, 7.602, 8.689], [6.347, 3.039, 16.624], [6.526, 1.433, 5.646], [9.631, 2.69, 16.826], [8.234, 2.994, 7.399], [7.632, 9.99, 10.678], [9.153, 5.465, 6.669], [6.566, 3.938, 12.441], [8.677, 2.503, 11.098], [6.089, 9.77, 6.88], [8.16, 0.985, 10.985], [4.67, 9.447, 11.809], [8.081, 5.749, 8.988], [0.012, 9.045, 11.012], [10.3, 2.601, 11.084], [5.876, 3.805, 6.26], [2.737, 2.656, 15.616], [0.557, 7.618, 11.554], [6.428, 4.837, 11.095], [1.089, 3.568, 10.766], [10.291, 7.312, 7.982], [7.688, 7.738, 7.457], [4.943, 3.433, 7.57], [9.497, 6.165, 13.141], [8.811, 6.591, 7.79], [9.366, 3.856, 6.517], [3.839, 0.305, 6.215], [2.988, 1.353, 18.024], [5.399, 0.698, 6.612], [2.515, 3.142, 11.442], [0.091, 3.102, 15.564], [6.35, 4.969, 13.672], [3.901, 8.39, 10.83], [0.447, 6.252, 12.406], [5.461, 5.479, 14.945], [5.242, 8.067, 8.67], [8.044, 3.321, 9.864], [1.404, 1.733, 13.544], [3.756, 8.474, 9.241], [8.5, 3.417, 5.127], [6.584, 8.789, 8.047], [4.587, 8.78, 13.273], [10.17, 1.382, 17.664], [1.533, 9.385, 7.066], [3.312, 3.668, 7.36], [7.314, 9.8, 9.096], [3.836, 0.327, 11.59], [0.505, 9.265, 9.459], [5.182, 1.82, 7.802], [0.662, 0.208, 13.548], [8.023, 3.209, 12.438], [5.922, 1.564, 13.994], [1.046, 8.33, 8.245], [0.626, 10.194, 11.992], [8.438, 9.663, 22.338], [4.94, 0.598, 23.866], [6.28, 2.727, 15.004], [1.431, 0.073, 18.584], [1.452, 9.411, 20.241], [4.996, 5.262, 18.572], [8.404, 9.332, 20.127], [4.801, 1.593, 19.903], [10.107, 2.876, 19.799], [10.185, 5.531, 22.057], [1.433, 4.412, 22.342], [3.188, 0.275, 22.054], [3.186, 5.522, 22.048], [9.756, 0.307, 14.223], [10.188, 0.28, 22.046], [6.565, 3.718, 18.237], [1.672, 5.473, 18.374], [6.687, 6.998, 23.439], [1.435, 0.597, 23.867], [8.047, 2.669, 16.64], [4.86, 0.205, 18.316], [1.433, 3.039, 23.816], [6.728, 0.963, 18.566], [10.443, 6.515, 18.153], [4.932, 3.04, 23.82], [8.58, 5.772, 17.926], [3.185, 2.996, 21.86], [6.648, 6.35, 18.275], [6.77, 2.534, 19.839], [8.434, 5.85, 23.873], [3.083, 9.382, 18.259], [1.415, 4.196, 20.047], [4.971, 6.805, 20.038], [9.993, 3.92, 17.943], [10.186, 8.254, 21.86], [6.686, 8.252, 21.856], [6.729, 7.871, 19.763], [10.187, 7.001, 23.445], [4.936, 5.849, 23.862], [4.95, 9.4, 20.123], [10.188, 3.004, 21.859], [8.432, 4.049, 20.213], [3.187, 6.995, 23.435], [3.186, 8.248, 21.851], [10.188, 1.747, 23.44], [6.688, 0.279, 22.049], [6.687, 1.745, 23.444], [3.133, 2.704, 19.74], [8.665, 1.522, 19.818], [8.438, 0.597, 23.866], [1.436, 9.662, 22.338], [3.187, 1.745, 23.444], [10.281, 7.943, 19.729], [4.882, 4.111, 20.222], [8.436, 8.292, 23.812], [3.315, 7.995, 19.73], [4.936, 8.29, 23.81], [8.438, 3.039, 23.814], [4.936, 4.407, 22.341], [6.687, 5.527, 22.05], [8.437, 4.414, 22.344], [1.309, 1.617, 19.903], [8.356, 7.433, 16.7], [8.554, 6.841, 19.744], [1.439, 8.291, 23.811], [4.938, 9.661, 22.338], [6.612, 9.064, 18.14], [8.464, 10.479, 18.325], [1.439, 5.85, 23.868], [6.26, 6.879, 15.211], [6.682, 3.0, 21.863], [3.37, 6.498, 18.154], [1.452, 2.467, 14.99], [4.98, 9.66, 16.233], [3.886, 5.493, 14.613], [2.845, 7.68, 15.516], [8.062, 10.311, 16.323], [1.76, 9.891, 14.427], [3.282, 1.846, 12.668], [5.643, 4.63, 16.339], [3.263, 3.921, 18.099], [10.295, 9.367, 18.276], [1.581, 6.881, 19.918], [3.596, 9.387, 14.827], [7.947, 8.656, 14.362], [6.81, 8.728, 16.125], [1.498, 5.436, 16.061], [3.504, 2.503, 16.892], [8.33, 10.343, 14.605], [5.073, 2.041, 17.036], [8.506, 6.797, 14.722], [0.141, 4.708, 15.702]]}, "structure_after_r2SCAN": {"cell_angstrom": [10.5, 10.5, 29.0], "elements": "O O Si O Si Si Si O O O O Si O O O O O O O Si O Si O Si O Si Si O O Si O Si O O O O O Si O O Si O Si Si O O Si O O O O Si Si O O O Si O Si O O O O O O O O Si O Si Si O Hf O O Hf O Hf O O Hf O Hf O O O O O Hf Hf O O Hf O O O O Hf O O Hf O O O O O O O Hf Hf O O O O Hf O Hf O Hf Hf O O Hf Hf Hf O O Hf O O Hf O Hf O O O O Hf O Hf O O O O Be O O O O O Sn O O O O Sn O Sn O Be Be O Sn Be", "tags": "01110001101101101001010101101101101111000100010111111011000110001001110122111111122221211221121121211211112212212122222112221121222221112211212111111111111111111111", "positions_angstrom": [[1.367, 3.552, 9.158], [0.698, 5.037, 11.326], [7.071, 4.581, 9.57], [5.515, 2.671, 12.578], [2.68, 0.043, 7.363], [1.785, 3.06, 7.662], [7.221, 2.867, 6.047], [7.086, 0.533, 13.805], [8.904, 9.047, 11.082], [1.906, 1.447, 7.595], [6.258, 9.643, 11.404], [2.495, 6.305, 14.876], [5.672, 4.278, 8.75], [9.256, 5.338, 15.734], [1.584, 6.216, 13.53], [3.459, 10.0, 8.709], [4.431, 1.008, 14.114], [0.466, 3.497, 6.737], [2.461, 7.602, 8.689], [6.434, 3.14, 16.521], [6.526, 1.433, 5.646], [9.708, 2.772, 16.698], [8.234, 2.994, 7.399], [7.648, 10.001, 10.671], [9.153, 5.465, 6.669], [6.597, 3.977, 12.4], [8.694, 2.514, 11.082], [6.089, 9.77, 6.88], [8.173, 1.001, 10.955], [4.692, 9.47, 11.788], [8.081, 5.749, 8.988], [0.031, 9.058, 11.006], [10.316, 2.61, 11.08], [5.876, 3.805, 6.26], [2.812, 2.761, 15.499], [0.585, 7.627, 11.51], [6.448, 4.872, 11.064], [1.108, 3.573, 10.758], [10.291, 7.312, 7.982], [7.688, 7.738, 7.457], [4.943, 3.433, 7.57], [9.49, 6.182, 13.044], [8.811, 6.591, 7.79], [9.366, 3.856, 6.517], [3.839, 0.305, 6.215], [3.067, 1.456, 17.904], [5.399, 0.698, 6.612], [2.55, 3.169, 11.407], [0.163, 3.195, 15.436], [6.395, 5.034, 13.602], [3.91, 8.41, 10.827], [0.459, 6.264, 12.35], [5.505, 5.578, 14.849], [5.242, 8.067, 8.67], [8.048, 3.326, 9.851], [1.471, 1.784, 13.464], [3.756, 8.474, 9.241], [8.5, 3.417, 5.127], [6.584, 8.789, 8.047], [4.605, 8.808, 13.253], [10.264, 1.471, 17.528], [1.533, 9.385, 7.066], [3.312, 3.668, 7.36], [7.314, 9.8, 9.096], [3.861, 0.355, 11.57], [0.505, 9.265, 9.459], [5.182, 1.82, 7.802], [0.722, 0.275, 13.505], [8.04, 3.227, 12.416], [5.972, 1.613, 13.934], [1.046, 8.33, 8.245], [0.682, 10.188, 11.98], [8.528, 9.743, 22.207], [5.03, 0.678, 23.734], [6.354, 2.799, 14.909], [1.506, 0.168, 18.46], [1.543, 9.495, 20.109], [5.072, 5.37, 18.457], [8.487, 9.422, 20.001], [4.88, 1.68, 19.785], [10.197, 2.965, 19.673], [10.275, 5.611, 21.925], [1.523, 4.492, 22.211], [3.278, 0.355, 21.922], [3.276, 5.602, 21.916], [9.812, 0.426, 14.16], [10.278, 0.36, 21.914], [6.69, 3.838, 18.114], [1.745, 5.569, 18.257], [6.778, 7.078, 23.307], [1.526, 0.677, 23.735], [8.126, 2.745, 16.527], [4.943, 0.307, 18.194], [1.523, 3.119, 23.685], [6.811, 1.065, 18.447], [10.506, 6.594, 18.053], [5.023, 3.12, 23.689], [8.64, 5.843, 17.831], [3.275, 3.076, 21.729], [6.714, 6.456, 18.156], [6.848, 2.632, 19.71], [8.525, 5.931, 23.741], [3.157, 9.483, 18.124], [1.5, 4.277, 19.92], [5.04, 6.891, 19.923], [10.063, 4.0, 17.814], [10.276, 8.334, 21.728], [6.777, 8.332, 21.724], [6.799, 7.964, 19.639], [10.277, 7.081, 23.313], [5.027, 5.929, 23.73], [5.037, 9.482, 19.993], [10.278, 3.084, 21.727], [8.531, 4.145, 20.084], [3.278, 7.076, 23.304], [3.277, 8.328, 21.72], [10.278, 1.827, 23.309], [6.779, 0.359, 21.917], [6.778, 1.825, 23.312], [3.217, 2.79, 19.612], [8.757, 1.617, 19.682], [8.528, 0.677, 23.735], [1.527, 9.742, 22.206], [3.277, 1.825, 23.313], [10.355, 8.029, 19.599], [4.985, 4.19, 20.088], [8.526, 8.372, 23.68], [3.388, 8.088, 19.598], [5.026, 8.37, 23.678], [8.529, 3.119, 23.683], [5.026, 4.488, 22.21], [6.778, 5.607, 21.919], [8.527, 4.494, 22.212], [1.391, 1.7, 19.787], [8.415, 7.497, 16.594], [8.622, 6.933, 19.625], [1.529, 8.371, 23.679], [5.028, 9.742, 22.206], [6.705, 9.161, 18.023], [8.546, 10.574, 18.209], [1.529, 5.93, 23.736], [6.308, 6.975, 15.103], [6.772, 3.08, 21.732], [3.445, 6.599, 18.034], [1.524, 2.554, 14.881], [5.06, 9.733, 16.151], [3.931, 5.595, 14.527], [2.847, 7.748, 15.448], [8.139, 10.401, 16.213], [1.798, 9.992, 14.448], [3.362, 1.904, 12.628], [5.702, 4.721, 16.232], [3.345, 4.016, 17.977], [10.375, 9.458, 18.155], [1.66, 6.971, 19.795], [3.635, 9.445, 14.795], [8.04, 8.728, 14.264], [6.896, 8.811, 16.016], [1.552, 5.5, 15.994], [3.581, 2.618, 16.782], [8.396, 10.444, 14.518], [5.153, 2.161, 16.953], [8.545, 6.861, 14.624], [0.197, 4.792, 15.601]]}, "run_times": ["melt and quench of 2 cells with the learned potential PET-MAD, 64 runs (164 atoms): 2,167 to 7,486 s each on 4 vCPUs (AMD EPYC, Intel Xeon).", "r²SCAN relaxation, 128 runs (164 atoms): 135 to 988 s each on 16 vCPUs (AMD EPYC, Intel Xeon).", "HSE06 single point, 4 runs (164 atoms): 730 to 1,393 s each on 16 vCPUs (AMD EPYC, Intel Xeon)."]}